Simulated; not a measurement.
{"material": "amorphous Ge₃₆Se₄₅Te₁₉", "family": "infrared chalcogenide glasses", "design": {"base": "Se", "second": "Ge", "second_percent": 36, "third": "Te", "third_percent": 19, "fourth": null, "fourth_percent": 0}, "nominal_atomic_percent": {"Ge": 36.0, "Se": 45.0, "Te": 19.0}, "method": "One cell of this glass, which learned potentials quenched from the melt and DFT then relaxed. One cell's values scatter about the glass's. The melts were cooled under a load, which was chosen to bring six trial glasses near their measured densities. So fast a quench leaves more disorder than a real glass has, and the composition may really crystallise or unmix. VASP then calculated the cells in r²SCAN+rVV10 at one k-point, without spin. A cell counts as relaxed if no force is over 0.15 eV/Å. A learned potential proposes how the ions follow a strain or a field, and directions in which it slides are pinned. That can leave one cell's modulus a fifth too high. The moduli are Voigt's averages, an upper bound. Neighbours are counted within 0.4 Å of the sum of their covalent radii but not across four-membered rings, and their means are over the atoms. The mean bond length averages each kind of bond's median. The formation energy is from the elements' crystals and molecules, whose runs had their own cutoff and k-meshes, with no correction. The electrons' responses are plain r²SCAN's. The spectrum is of independent electrons on a finer mesh, with the empty bands raised by HSE06's shift. Tauc's line is fitted where α is 100,000 to 400,000 per cm. The index is at 1550 nm, from that spectrum alone. The index leaves out the defects' absorption, below the Tauc gap or under 0.25 eV in r²SCAN. A nearly gapless cell's index can be a fifth from the others'.", "check_against_measurements": {"summary": "Against measurements on chalcogenide films and glasses, this method's mean error, and its root-mean-square error in a change, were: density 3% low and 4% (32 cases, and 1 with no value); Young's modulus 14% low and 20% (32 cases); index 7% high and 11% (18 cases); dielectric constant κ 4% high and 24% (8 cases, and 2 with no value); Tauc gap 22% low and 29% (27 cases). Over amorphous materials of all sorts, they were 1% high and 2% for 50 bond lengths, and 1% high and 13% for 53 coordination numbers. Between like materials the Tauc gap did no better than predicting no change. There were too few cases to judge dielectric constant κ. No formation energy or thermal conductivity was compared.", "properties": {"density": {"bar": "met", "least_change_taken_as_resolved": "10%"}, "Young's modulus": {"bar": "missed, with an error in a change of 20%, against a bar of 13% and 44% for predicting no change", "least_change_taken_as_resolved": "22%"}, "refractive index": {"bar": "missed, with an error in a change of 11%, against a bar of 3.5% and 22% for predicting no change", "least_change_taken_as_resolved": "13%"}, "mean bond length": {"bar": "missed, with an error in a change of 2.7% among films, against a bar of 2% and 22% for predicting no change", "least_change_taken_as_resolved": "4%"}, "mean coordination number": {"bar": "missed, with an error in a change of 13% (15% among films), against a bar of 10% and 69% for predicting no change", "least_change_taken_as_resolved": "17%"}}, "failed": {"Tauc gap, between like materials": "an error in a change of 29%, against a bar of 9% and 24% for predicting no change"}}, "atoms_in_the_cell": {"Ge": 36, "Se": 45, "Te": 19}, "density_g_per_cm3": 4.601, "youngs_modulus_gpa": 18.587, "mean_coordination": 2.78, "mean_bond_length_angstrom": 2.478, "formation_energy_ev_per_atom": -0.119, "static_dielectric_constant": 12.753, "refractive_index": 3.071, "tauc_gap_ev": 0.883, "bulk_modulus_gpa": 14.233, "shear_modulus_gpa": 7.247, "electronic_dielectric_constant": 8.477, "hse06_gap_between_levels_at_gamma_ev": 1.228, "failures": [], "structure_from_the_learned_potential": {"cubic_cell_side_angstrom": 14.488, "positions_angstrom": {"Ge": [[9.016, 7.15, 14.212], [13.475, 7.469, 6.209], [9.558, 11.586, 7.739], [4.929, 14.409, 9.789], [8.587, 3.919, 7.937], [11.258, 9.832, 4.425], [12.666, 2.968, 0.381], [2.406, 10.436, 1.469], [11.754, 2.816, 10.916], [2.392, 6.042, 10.074], [5.518, 11.473, 2.182], [8.595, 2.827, 4.254], [6.095, 12.163, 8.29], [12.218, 2.331, 5.92], [6.224, 0.548, 2.12], [6.81, 5.651, 5.083], [4.397, 7.634, 2.698], [9.943, 2.906, 0.56], [14.269, 11.065, 13.945], [1.628, 5.746, 6.463], [10.769, 10.379, 0.16], [8.376, 4.938, 11.451], [8.421, 8.796, 12.349], [0.482, 4.925, 12.462], [7.729, 10.701, 5.289], [8.885, 6.674, 9.799], [5.11, 2.29, 11.945], [12.246, 13.951, 0.655], [4.876, 13.351, 13.236], [2.727, 13.91, 2.949], [4.353, 2.018, 1.231], [0.846, 8.551, 8.937], [0.058, 14.423, 5.62], [6.471, 4.645, 14.463], [0.674, 2.193, 8.106], [13.053, 10.673, 7.747]], "Se": [[2.85, 12.722, 0.873], [6.33, 9.036, 11.297], [12.971, 1.238, 2.038], [3.262, 9.226, 14.104], [10.162, 8.401, 10.753], [2.495, 1.762, 2.685], [12.355, 8.388, 8.107], [8.853, 12.778, 5.81], [0.643, 10.989, 8.82], [10.541, 8.241, 1.196], [8.053, 11.642, 9.529], [5.18, 7.327, 5.056], [4.31, 4.385, 0.979], [2.411, 4.914, 4.37], [0.085, 10.102, 1.618], [6.126, 14.481, 7.759], [3.594, 1.072, 13.657], [6.484, 0.056, 11.606], [7.432, 2.548, 14.21], [12.191, 14.352, 5.492], [11.556, 12.11, 8.855], [4.25, 12.125, 9.795], [2.044, 6.801, 3.067], [7.476, 6.312, 1.319], [7.606, 10.317, 3.009], [14.162, 13.439, 13.859], [0.799, 12.968, 3.861], [12.371, 10.162, 12.902], [13.817, 5.222, 6.854], [0.01, 6.042, 10.401], [10.249, 5.604, 8.197], [12.419, 7.629, 4.147], [9.096, 2.109, 6.49], [13.241, 10.93, 5.443], [6.278, 5.639, 12.315], [6.416, 3.647, 3.859], [3.545, 9.961, 3.46], [3.157, 8.257, 9.77], [6.729, 13.438, 0.457], [3.051, 4.841, 8.1], [0.351, 2.302, 5.487], [3.438, 1.636, 10.16], [1.334, 8.17, 6.316], [14.019, 6.322, 14.13], [6.51, 4.936, 7.372]], "Te": [[6.472, 7.47, 9.186], [3.095, 4.947, 12.304], [14.29, 4.679, 1.546], [11.293, 0.2, 11.274], [1.779, 10.443, 12.384], [12.497, 1.603, 8.618], [11.272, 12.024, 2.123], [8.621, 11.106, 13.416], [14.079, 2.458, 12.526], [9.497, 9.18, 6.623], [5.107, 13.561, 4.081], [5.432, 10.503, 6.479], [8.23, 2.692, 10.196], [10.457, 4.427, 3.421], [10.125, 0.306, 13.768], [9.183, 6.6, 4.556], [8.751, 0.643, 2.915], [10.368, 5.108, 13.155], [1.406, 14.095, 7.756]]}}, "structure_relaxed_by_dft": {"cubic_cell_side_angstrom": 14.583, "positions_angstrom": {"Ge": [[8.98, 7.156, 14.365], [13.517, 7.579, 6.145], [9.565, 11.589, 7.87], [4.943, 0.005, 9.897], [8.63, 3.987, 7.9], [11.24, 9.978, 4.434], [12.93, 2.8, 0.264], [2.456, 10.613, 1.622], [11.897, 3.076, 10.979], [2.403, 6.258, 10.097], [5.504, 11.534, 2.247], [8.574, 2.853, 4.143], [6.098, 12.266, 8.424], [12.31, 2.534, 5.744], [6.249, 0.499, 2.106], [6.921, 5.734, 5.067], [4.528, 7.949, 2.746], [10.154, 2.865, 0.474], [14.41, 10.768, 14.062], [1.658, 5.942, 6.403], [10.901, 10.266, 0.194], [8.472, 4.809, 11.528], [8.46, 8.82, 12.486], [0.529, 5.051, 12.485], [7.707, 10.775, 5.394], [8.928, 6.616, 9.941], [5.081, 2.368, 12.142], [12.481, 13.84, 0.385], [4.832, 13.461, 13.346], [2.711, 14.009, 3.107], [4.366, 2.002, 1.321], [0.841, 8.576, 8.812], [14.575, 0.043, 5.833], [6.545, 4.619, 0.059], [0.501, 2.398, 8.219], [13.054, 10.74, 7.813]], "Se": [[2.669, 12.926, 0.969], [6.338, 8.979, 11.484], [13.562, 0.92, 1.657], [3.478, 9.328, 14.48], [10.202, 8.343, 10.912], [2.572, 1.776, 2.872], [12.378, 8.443, 8.08], [8.839, 12.839, 5.968], [0.575, 10.998, 8.841], [10.284, 8.323, 1.423], [8.042, 11.649, 9.658], [5.325, 7.463, 5.075], [4.351, 4.353, 0.987], [2.583, 5.051, 4.389], [0.161, 10.119, 1.742], [6.205, 0.01, 7.885], [3.571, 1.086, 13.841], [6.452, 0.142, 11.754], [7.574, 2.537, 14.488], [12.22, 0.04, 5.505], [11.551, 12.112, 9.017], [4.248, 12.293, 9.929], [2.28, 6.798, 2.888], [7.376, 6.402, 1.37], [7.591, 10.477, 3.09], [14.058, 13.028, 13.384], [0.867, 13.069, 4.192], [12.581, 9.518, 13.249], [13.944, 5.337, 6.755], [0.019, 6.337, 10.511], [10.315, 5.617, 8.306], [12.451, 7.805, 4.092], [9.218, 2.25, 6.384], [13.147, 11.155, 5.518], [6.482, 5.668, 12.498], [6.38, 3.693, 3.916], [3.544, 10.181, 3.676], [3.178, 8.456, 9.621], [6.727, 13.512, 0.426], [3.009, 5.016, 8.111], [0.366, 2.392, 5.569], [3.466, 1.75, 10.286], [1.267, 8.342, 6.149], [14.179, 6.23, 14.34], [6.569, 5.053, 7.363]], "Te": [[6.536, 7.461, 9.309], [3.143, 5.116, 12.327], [0.022, 4.422, 1.496], [11.386, 0.447, 11.152], [1.876, 10.116, 12.601], [12.351, 1.927, 8.548], [11.495, 12.043, 2.015], [8.891, 11.171, 13.408], [14.277, 2.555, 12.349], [9.516, 9.217, 6.607], [5.137, 13.606, 4.095], [5.422, 10.574, 6.63], [8.131, 2.663, 10.09], [10.345, 4.366, 2.988], [10.338, 0.276, 13.746], [9.409, 6.437, 4.707], [8.716, 0.544, 3.015], [10.459, 5.059, 13.274], [1.15, 14.352, 8.1]]}}, "run_times": ["melt and quench on a learned NEP in LAMMPS, and an anneal on PET-MAD-S 1.6, 6 runs (100 atoms): 808 to 845 s each on 4 vCPUs (AMD EPYC).", "r²SCAN+rVV10 relaxation in VASP, 6 runs (100 atoms): 545 to 1,791 s each on 16 vCPUs (AMD EPYC, Intel Xeon).", "r²SCAN response to a field in VASP, 4 runs (100 atoms): 1,660 to 3,151 s each on 16 vCPUs (AMD EPYC).", "r²SCAN+rVV10 force constants in VASP, 4 runs (100 atoms): 403 to 1,086 s each on 16 vCPUs (AMD EPYC, Intel Xeon).", "r²SCAN+rVV10 elastic constants in VASP, 6 runs (100 atoms): 953 to 1,818 s each on 16 vCPUs (AMD EPYC, Intel Xeon).", "HSE06 levels in VASP, 4 runs (100 atoms): 181 to 243 s each on 16 vCPUs (AMD EPYC, Intel Xeon).", "r²SCAN optical spectrum in VASP, 4 runs (100 atoms): 571 to 689 s each on 16 vCPUs (AMD EPYC)."]}